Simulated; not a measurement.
{"formula": "La2O2(SeO4)", "space_group": "C2/c", "property": "electronic permittivity and Born charges", "method": {"name": "HSE06 perturbation theory, with the ions held, on the structure from r²SCAN", "program": "dft", "known_error": "In our tests of HSE06 on 19 crystals without moments, the electronic permittivity was typically 2% from the measured one, and at worst 35% too low."}, "notes": ["The indices and the reflectance, at normal incidence, hold well below the gap and above the vibrations, and the polarisability is by Clausius and Mossotti's relation. A single permittivity is a mean over directions, and the single index and the reflectance follow from the mean electronic permittivity. The principal indices are listed lowest first, and the birefringence is their spread.", "Tensors have x along a and y in the plane of a and b, and a Born tensor is that of the atom at its site's listed position, with a row for each direction of the field. An element's sites are numbered in the structure's order.", "The structure's stability wasn't tested in HSE06.", "The remaining notes are on the crystal's structure and ground state.", "The gap in r²SCAN is typically 20 to 30% too narrow, by our tests."], "structure": {"cell": {"a": 14.557, "b": 4.386, "c": 8.491, "beta": 107.18}, "sites": [["La", "8f", 0.1708, 0.0065, 0.0853], ["Se", "4e", 0, 0.4542, 0.25], ["O", "8f", 0.001, 0.2301, 0.4067], ["O", "8f", 0.0985, 0.3397, 0.7982], ["O", "8f", 0.2463, 0.4811, 0.6232]], "relaxed_in": "r²SCAN", "starting_structure": "a calculated one from the Open Quantum Materials Database"}, "values": {"electronic_permittivity": 3.63, "refractive_index": 1.91, "principal_refractive_indices": [1.873, 1.918, 1.926], "birefringence": 0.053, "reflectance_below_the_gap": 0.097, "electronic_polarisability_Å3_per_formula_unit": 14.4, "electronic_permittivity_tensor": [[3.52, 0, -0.04], [0, 3.71, 0], [-0.04, 0, 3.67]], "born_charges_e": [{"site": "La", "mean": 4.11, "tensor": [[3.79, -0.05, -0.14], [-0.04, 4.27, -0.31], [-0.14, -0.04, 4.26]]}, {"site": "Se", "mean": 3.62, "tensor": [[3.55, 0, -0.04], [0, 3.62, 0], [-0.03, 0, 3.69]]}, {"site": "O1", "mean": -1.68, "tensor": [[-1.68, -0.17, 0.04], [-0.17, -1.54, 0.53], [0.04, 0.59, -1.82]]}, {"site": "O2", "mean": -1.61, "tensor": [[-1.83, 0.52, -0.14], [0.46, -1.55, 0.17], [-0.14, 0.16, -1.45]]}, {"site": "O3", "mean": -2.63, "tensor": [[-2.05, -0.19, 0.26], [-0.14, -2.99, -0.14], [0.26, -0.03, -2.84]]}]}, "ground_state": {"method": "r²SCAN", "program": "dft", "energy_above_hull_meV_per_atom": 0, "magnetic_order": "none"}, "run_times": {"this_property": ["HSE06 single point (18 atoms, 12 k-points): 12 s on 16 vCPUs (AMD EPYC).", "HSE06 DFPT permittivity and Born charges with their ground state (18 atoms, 12 k-points, further k-points of its own for the field's response): 61 s on 16 vCPUs (AMD EPYC).", "Together these used 19 vCPU-minutes."]}}